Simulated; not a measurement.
{"step": "the S vacancy + H₂ → 2 H on its cations", "site": "a vacancy of S", "place": "1.5 Å into the monolayer MoS₂ from interface 1, monolayer MoS₂ under amorphous Al₂O₃", "stack": "amorphous Al₂O₃ on monolayer MoS₂", "series": ["the reactions of one S vacancy (at S24, a vacancy of S) in a stack of amorphous Al₂O₃ on monolayer MoS₂, by the reagent"], "model": "The clean cell has 210 atoms and is 12.7 × 11.0 Å in the plane. It repeats 6 Å of monolayer MoS₂ and 13 Å of amorphous Al₂O₃, with no vacuum. The periodic stack alternates unstrained monolayer MoS₂ with amorphous Al₂O₃, whose outermost O atoms are 11 Å apart, across van der Waals gaps. The oxide's faces have 2.9 hydroxyl groups per nm². The oxide was melted and quenched alone, between flat walls, on the learned potential NEP89, and then annealed on the learned potential PET-MAD, while a restraint kept the film from polarising along the normal. This one was chosen from 8 that r²SCAN+rVV10 relaxed, by their energies, gaps, built-in fields and odd coordinations. r²SCAN+rVV10 aged it by keeping whichever of 168 local disturbances lowered it, and relaxed its atoms and its period. It is one model of many possible local structures. The disorder of so small a cell leaves a built-in field of about 0.4 V/nm in the film, in HSE06, which shifts its levels with depth.", "method": "Plane-wave PAW DFT in our DFT code, with waves that fade out about a cutoff of 510 eV and end at 561, the one k-point (¼, ¼, ¼) and 0.01 eV of Gaussian smearing. A model of springs sketched routes for this step, with its possible partners and the sides from which they meet. A learned potential followed those, and proposed 2 routes. The meta-GGA r²SCAN took a single point at each one's top, and relaxed the ends of each, with all atoms free in a fixed lattice. It ran a climbing-image nudged elastic band of five inner images on 2 of them, and the one with about the lowest top is given, with a preference for the named bonds and for low ends. The screened hybrid HSE06 then relaxed that route's ends and band again. The values in the double range-separated hybrid HISS are single points on HSE06's structures. The values in the GGA RPBE are single points on r²SCAN's structures. In this stack r²SCAN has rVV10 and HSE06 has D3(BJ), and the others have no dispersion. The periodic images of each stage's fitted dipole are removed by this study's own model of layered dielectrics. In the model that corrects for periodic images, the sheet has its bulk crystal's permittivities over one layer's spacing, and a further 0.6 Å of vacuum, with smoothed edges, parts it from the insulator on each side. That width was fitted to the far atoms' potentials in 58 charged states of such stacks with glasses, and in five with h-BN. Every functional's start, top and end were solved with a search for lower electronic states. This is one step at one site of one model, and another mechanism can be lower. The energies have no vibrations, tunnelling or temperature.", "known_errors": "Against 10 measured activation energies of H₂'s reaction with dangling bonds and of the H's loss, with zero-point terms, HSE06 was 0.35 eV off on average (16% of their size). That missed our marks, but beat predicting no change between like cases. The others' mean misses were: HISS 0.36 eV (17%), r²SCAN 0.39 eV (18%). At the Si and Ge of a channel, its barriers counted from H₂ in the gas were on average 0.33 eV too low (21%), and its energies to free an H atom 0.48 eV too high (18%). Some of the measured barriers count from H₂ dissolved in the oxide, which could move that first error by 0.1 eV (6%) either way. Those are all in Si, SiGe, SiC or SiO₂, and no other material's, passivant's or step's energy was checked. In 162 cases drawn at random, a wider search from another seed found a top over 0.1 eV lower in r²SCAN for 11, by up to 1.05 eV (65% of its barrier). In 124 cases, VASP's r²SCAN barrier on the same structures differed by 0.01 eV on average (0.9%). A site alone was relaxed once from the clean stack's structure, with no search for lower forms. ", "notes": ["In HSE06, HISS and r²SCAN the top is lower with more unpaired spins than the path had, and has that state's energy, without a relaxation of its own."], "conventions": "The reaction energy is the end's less the start's. Each is this route's own local minimum, with the reactants or the products side by side, and their lowest form can lie well under it. Atoms keep their numbers in the clean stack, but for added ones and the site's own H, which follow those, and z runs across the layers. Each near atom is given in one periodic image, so a bond may cross the cell's edge. An IAO charge is an atom's charge in our DFT code's intrinsic atomic orbitals.", "bonds_in_HSE06": {"broken": ["H211–H212"], "formed": ["Mo23–H212", "Mo35–H211", "Mo38–H212"]}, "barrier_eV": {"HSE06": 0.53, "HISS": 0.39, "r²SCAN": 0.67, "RPBE": 0.68}, "reverse_barrier_eV": {"HSE06": 1.05, "HISS": 0.91, "r²SCAN": 0.93, "RPBE": 0.88}, "reaction_energy_eV": {"HSE06": -0.52, "HISS": -0.52, "r²SCAN": -0.26, "RPBE": -0.19}, "eV over the neutral site alone and H₂ in the gas": {"start": {"HSE06": -0.03, "HISS": 0.16, "r²SCAN": 0.01, "RPBE": 0.39}, "top": {"HSE06": 0.51, "HISS": 0.55, "r²SCAN": 0.68, "RPBE": 1.08}, "end": {"HSE06": -0.54, "HISS": -0.36, "r²SCAN": -0.25, "RPBE": 0.2}}, "agreement_of_the_functionals": {"spread_of_the_barrier": "0.29 eV, or 55% of HSE06's barrier", "all_give_the_reaction_energy_one_sign": true}, "paths": {"HSE06": {"distance_along_it_angstrom": [0.0, 0.83, 2.01, 2.89, 3.57, 4.38, 5.22], "uncorrected_energy_eV": [0.0, 0.05, 0.59, 0.21, -0.13, -0.52, -0.52], "lengths_angstrom": {"Mo23–H212": [3.83, 3.36, 2.85, 2.4, 1.98, 1.87, 1.87], "Mo35–H211": [3.34, 3.31, 2.33, 1.79, 1.69, 1.68, 1.68], "Mo38–H211": [3.96, 3.94, 3.51, 3.17, 3.0, 2.73, 2.72], "Mo38–H212": [3.65, 3.34, 2.86, 2.41, 1.93, 1.85, 1.85], "H211–H212": [0.74, 0.74, 0.77, 0.91, 1.42, 1.74, 1.74]}}, "r²SCAN": {"distance_along_it_angstrom": [0.0, 0.64, 1.53, 2.58, 3.56, 4.66, 5.61], "uncorrected_energy_eV": [0.0, 0.0, 0.13, 0.68, 0.32, -0.26, -0.26], "lengths_angstrom": {"Mo23–H212": [3.87, 3.78, 3.21, 2.79, 2.25, 1.87, 1.86], "Mo35–H211": [3.39, 3.3, 3.18, 2.27, 1.76, 1.69, 1.69], "Mo38–H211": [3.9, 3.75, 3.82, 3.45, 3.05, 2.72, 2.69], "Mo38–H212": [3.6, 3.63, 3.19, 2.79, 2.23, 1.85, 1.85], "H211–H212": [0.75, 0.74, 0.74, 0.78, 1.01, 1.71, 1.71]}}}, "hydrogen's_vibrations_in_r²SCAN": {"moving_atoms_with_all_others_held": ["H211", "H212"], "harmonic_modes_per_cm": {"start": [153, 189, 250, 439, 489, 4364], "top": ["626i", 418, 489, 570, 876, 3761], "end": [586, 645, 920, 1180, 1252, 1879], "H₂ in the gas": [4437]}, "zero_point_energy_to_add_eV": {"barrier": {"H": 0.014, "D": 0.01}, "top_over_H₂_in_the_gas": {"H": 0.1, "D": 0.07}, "reverse_barrier": {"H": -0.021, "D": -0.015}, "reaction_energy": {"H": 0.036, "D": 0.025}}}, "rates": {"about": "Estimates as (kT/h) exp(−barrier/kT), with any zero-point term above, and with no entropy or tunnelling. They are for atoms that already lie as at that end, so the supply of a reactant isn't in them. A barrier under 0.15 eV has none, nor has a path with no top between its ends, or an end that is held or that lies over a dip. The isotope ratio is from the harmonic partition functions of the modes above. An error of 0.1 eV is a factor of 18 at 125 °C, and of 6 at 400 °C.", "forward at 125 °C": {"log10_per_second": {"HSE06": 6.0, "HISS": 7.8, "r²SCAN": 4.3, "RPBE": 4.1}, "spread_in_decades": 3.7, "rate_over_that_with_D_for_every_moving_H": 1.5}, "forward at 400 °C": {"log10_per_second": {"HSE06": 9.1, "HISS": 10.1, "r²SCAN": 8.0, "RPBE": 8.0}, "spread_in_decades": 2.1, "rate_over_that_with_D_for_every_moving_H": 1.6}, "reverse at 125 °C": {"log10_per_second": {"HSE06": -0.1, "HISS": 1.7, "r²SCAN": 1.4, "RPBE": 2.0}, "spread_in_decades": 2.1, "rate_over_that_with_D_for_every_moving_H": 1.0}, "reverse at 400 °C": {"log10_per_second": {"HSE06": 5.4, "HISS": 6.5, "r²SCAN": 6.3, "RPBE": 6.7}, "spread_in_decades": 1.3, "rate_over_that_with_D_for_every_moving_H": 1.1}}, "electrons_in_HSE06": {"gap of monolayer MoS₂, eV": 2.12, "start": {"iao_charges": {"H211": 0.01, "H212": 0.01, "Mo38": 0.37, "Mo35": 0.39, "Mo23": 0.38}, "localised orbitals over the valence edge of monolayer MoS₂": [{"eV": -0.13, "spin": "both", "filling": 1.0, "largest_shares": {"Mo23": 0.1, "Mo35": 0.1, "Mo38": 0.1, "S25": 0.04}}, {"eV": 1.76, "spin": "both", "filling": 0.0, "largest_shares": {"Mo35": 0.27, "Mo38": 0.18, "Mo23": 0.11}}]}, "top": {"iao_charges": {"H211": 0.03, "H212": -0.01, "Mo38": 0.36, "Mo35": 0.42, "Mo23": 0.37}, "hirshfeld_spins": {"Mo38": 0.51, "Mo23": -0.5}, "localised orbitals over the valence edge of monolayer MoS₂": [{"eV": 0.27, "spin": "up", "filling": 1.0, "largest_shares": {"Mo38": 0.29, "Mo23": 0.05, "H212": 0.05}}, {"eV": 0.32, "spin": "down", "filling": 1.0, "largest_shares": {"Mo23": 0.27, "Mo38": 0.07, "H212": 0.06, "S13": 0.04}}, {"eV": 1.81, "spin": "down", "filling": 0.0, "largest_shares": {"Mo35": 0.18, "Mo38": 0.17, "Mo23": 0.13, "H212": 0.05}}]}, "end": {"iao_charges": {"H211": -0.11, "H212": -0.16, "Mo38": 0.44, "Mo35": 0.35, "Mo23": 0.46}, "localised orbitals over the valence edge of monolayer MoS₂": [{"eV": -0.16, "spin": "both", "filling": 1.0, "largest_shares": {"Mo35": 0.09, "Mo20": 0.07, "Mo45": 0.05, "Mo23": 0.05}}, {"eV": 1.72, "spin": "both", "filling": 0.0, "largest_shares": {"Mo23": 0.25, "Mo38": 0.23, "H212": 0.07, "Mo35": 0.05}}]}}, "ends_in_HSE06": {"start": [{"atom": "H211", "bonds_angstrom": {"H212": 0.744}}, {"atom": "H212", "bonds_angstrom": {"H211": 0.744}}, {"atom": "Mo38", "bonds_angstrom": {"S25": 2.355, "S28": 2.372, "S40": 2.372, "S27": 2.374, "S39": 2.383}}, {"atom": "Mo35", "bonds_angstrom": {"S25": 2.356, "S22": 2.373, "S37": 2.373, "S21": 2.385, "S36": 2.386}}, {"atom": "Mo23", "bonds_angstrom": {"S25": 2.357, "S11": 2.362, "S14": 2.378, "S10": 2.383, "S13": 2.384}}], "end": [{"atom": "H211", "bonds_angstrom": {"Mo35": 1.675}}, {"atom": "H212", "bonds_angstrom": {"Mo38": 1.848, "Mo23": 1.869}, "bond_angles_degrees": [108.8]}, {"atom": "Mo38", "bonds_angstrom": {"H212": 1.848, "S28": 2.346, "S27": 2.359, "S25": 2.368, "S39": 2.395, "S40": 2.418}}, {"atom": "Mo35", "bonds_angstrom": {"H211": 1.675, "S22": 2.381, "S21": 2.383, "S36": 2.383, "S37": 2.389, "S25": 2.406}}, {"atom": "Mo23", "bonds_angstrom": {"H212": 1.869, "S14": 2.36, "S25": 2.362, "S13": 2.37, "S10": 2.398, "S11": 2.409}}]}, "near_atoms_in_HSE06_angstrom": {"start": {"H212": [0.01, 0.27, 1.2], "H211": [0.24, -0.43, 1.11], "Mo35": [1.3, -0.75, -2.04], "Mo23": [-1.78, -0.74, -2.04], "Mo38": [-0.23, 1.91, -2.04], "S36": [2.85, 0.15, -0.46], "S21": [1.31, -2.53, -0.46], "S10": [-1.77, -2.51, -0.44], "S39": [1.3, 2.82, -0.47], "S13": [-3.33, 0.15, -0.46], "S27": [-1.79, 2.8, -0.49], "S25": [-0.24, 0.14, -3.59], "O167": [-1.31, 0.65, 3.31], "O109": [-0.18, -2.14, 3.09], "Al91": [-0.07, -0.51, 3.74], "O202": [1.59, 0.22, 3.57], "Mo20": [-0.24, -3.48, -1.99], "Mo45": [2.91, 1.96, -2.0], "S37": [2.93, 0.12, -3.54], "S22": [1.36, -2.59, -3.54], "Mo26": [-3.4, 1.96, -2.0], "S11": [-1.85, -2.58, -3.51], "S40": [1.32, 2.89, -3.54], "Mo32": [2.92, -3.51, -1.96], "Mo42": [4.51, -0.78, -1.96], "S28": [-1.8, 2.89, -3.53], "S14": [-3.4, 0.12, -3.54], "Mo9": [-3.4, -3.49, -1.91], "Mo17": [1.33, 4.72, -1.97], "Mo12": [-4.99, -0.76, -1.97], "Mo6": [-1.81, 4.72, -1.96]}, "top, those over 0.1 Å from the start": {"H212": [0.0, 0.0, 0.0], "H211": [0.54, -0.38, 0.4], "Mo35": [1.21, -0.71, -1.8], "Mo23": [-1.92, -0.65, -2.02], "Mo38": [-0.38, 1.99, -2.02], "S36": [2.89, 0.21, -0.35], "S21": [1.27, -2.61, -0.35], "S10": [-1.89, -2.44, -0.41], "S39": [1.18, 2.88, -0.43], "S13": [-3.44, 0.24, -0.43], "S27": [-1.92, 2.86, -0.46], "S25": [-0.28, 0.17, -3.47], "Mo20": [-0.32, -3.44, -1.91], "Mo45": [2.83, 2.01, -1.92], "S37": [2.79, 0.14, -3.4], "S22": [1.27, -2.49, -3.4], "Mo26": [-3.5, 2.02, -2.0], "S28": [-1.89, 2.96, -3.52], "S14": [-3.5, 0.18, -3.54], "Mo17": [1.25, 4.77, -1.93], "Mo12": [-5.07, -0.71, -1.95], "Mo6": [-1.9, 4.77, -1.94]}, "end, those over 0.1 Å from the start": {"H212": [-1.16, 0.7, -0.9], "H211": [0.3, -0.23, -0.72], "Mo23": [-2.02, -0.57, -1.97], "Mo38": [-0.5, 2.04, -1.97], "S36": [2.75, 0.22, -0.45], "S21": [1.19, -2.5, -0.43], "S10": [-1.96, -2.4, -0.42], "S39": [1.11, 2.93, -0.44], "S13": [-3.6, 0.29, -0.43], "S27": [-2.05, 2.97, -0.46], "S25": [-0.41, 0.24, -3.5], "Mo20": [-0.41, -3.4, -1.95], "Mo45": [2.74, 2.05, -1.96], "S37": [2.79, 0.26, -3.54], "S22": [1.16, -2.56, -3.54], "Mo26": [-3.61, 2.09, -2.0], "S11": [-2.01, -2.47, -3.46], "S40": [1.13, 2.97, -3.49], "Mo32": [2.75, -3.44, -1.97], "Mo42": [4.35, -0.67, -1.98], "S28": [-1.99, 3.02, -3.51], "S14": [-3.59, 0.24, -3.53], "Mo9": [-3.58, -3.37, -1.91], "Mo17": [1.15, 4.81, -1.95], "Mo12": [-5.17, -0.65, -1.97], "Mo6": [-2.01, 4.84, -1.95]}}, "other_routes_in_r²SCAN": ["Its top lies 0.01 eV over the given one's."], "run_times": ["r²SCAN relaxation in our DFT code (210 atoms): 71 s on 16 vCPUs (AMD EPYC).", "r²SCAN single point with a search for lower states in our DFT code, 7 runs (209 to 211 atoms): 210 to 731 s each on 16 vCPUs (AMD EPYC, AMD EPYC 9755, Intel Xeon).", "sketches of the reaction's routes from a model of springs: 6 s on 2 vCPUs (AMD EPYC).", "searches for saddles and their ends with a learned potential, and not DFT (211 atoms): 25 s on one shared H100.", "r²SCAN single point in our DFT code, 2 runs (211 atoms): 65 to 105 s each on 16 vCPUs (Intel Xeon).", "r²SCAN relaxation of a reaction's end in our DFT code, 5 runs (209 to 211 atoms): 103 to 336 s each on 16 vCPUs (AMD EPYC, Intel Xeon).", "r²SCAN elastic band in our DFT code, 2 runs (211 atoms): 539 to 882 s each on 16 vCPUs (AMD EPYC, Intel Xeon).", "HSE06 relaxation in our DFT code (210 atoms): 489 s on 16 vCPUs (AMD EPYC).", "HSE06 single point with a search for lower states in our DFT code (210 atoms): 40 s on one H200.", "HSE06 relaxation of a reaction's end in our DFT code, 3 runs (209 to 211 atoms): 322 to 1,233 s each on 16 vCPUs (AMD EPYC, Intel Xeon, Intel Xeon 6975P-C).", "HSE06 elastic band in our DFT code (211 atoms): 9,753 s on 16 vCPUs (Intel Xeon).", "HSE06 single point with a search for lower states in our DFT code, 5 runs (211 atoms): 1,872 to 3,004 s each on 16 vCPUs (AMD EPYC, Intel Xeon).", "HSE06 single point with a search for lower states in our DFT code (209 atoms): 38 s on one H100.", "HISS single point with a search for lower states in our DFT code, 5 runs (211 atoms): 2,866 to 4,114 s each on 16 vCPUs (AMD EPYC, Intel Xeon, Intel Xeon Platinum 8488C).", "HISS single point with a search for lower states in our DFT code (210 atoms): 93 s on one H200.", "HISS single point with a search for lower states in our DFT code (209 atoms): 89 s on one H100.", "RPBE single point with a search for lower states in our DFT code, 7 runs (209 to 211 atoms): 108 to 313 s each on 16 vCPUs (AMD EPYC, AMD EPYC 9755, Intel Xeon).", "r²SCAN displacements of hydrogen in our DFT code, 3 runs (211 atoms): 213 to 346 s each on 16 vCPUs (AMD EPYC, Intel Xeon)."]}